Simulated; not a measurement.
{"film": "amorphous In–Ga–Zn oxide (In:Ga:Zn = 1:2:1)", "defect": "an added H₂ molecule", "series": "H₂ molecules in amorphous In–Ga–Zn oxide (In:Ga:Zn = 1:2:1), from site to site", "method": "Plane-wave PAW DFT in our DFT code, at the one k-point (¼, ¼, ¼) and at the film's own fixed lattice. r²SCAN found the structures, with the middle of a smooth cutoff at 330 eV in the searches and then at 540 eV. HSE06, DD-PBE0 and HISS are single points at those structures, at 510 eV. DD-PBE0 has 1/ε∞ = 0.287 of exact exchange, by the film's calculated ε∞, and HISS is a double range-separated hybrid. An even number of electrons was relaxed without spin, and then tested for a lower magnetic state in r²SCAN, but in the hybrids only at saddles with a narrow gap. \"HSE06, relaxed\" is no single point, but has each structure converged again in HSE06. At each charge DFT relaxed starting structures about the site, and for a full shell that stayed there a learned potential proposed more. The lowest form at the site was taken, which needn't be the lowest in the cell. Where hops were searched, it then settled, step by step, into any lower minimum that it reaches with its electrons kept, either over less than 0.2 eV or, if that minimum is no hop away, by a way no higher than its lowest hop. Values are for the settled form unless they say otherwise. Only intact H₂ was searched, and a split pair may lie lower. Its turning is treated as a harmonic vibration, which is crude in a wide void. A formation energy has the Fermi level at the conduction edge, counts O from ½O₂ and H from ½H₂ at rest, and has Kumagai and Oba's correction for a charge's images. A level (q/q′) is the Fermi level at which those charges tie. Levels are counted from the same method's conduction edge in the perfect cell, with its atoms at rest, so a negative one is in the gap and a positive one in the band. That edge is at Γ, from a 2×2×2 mesh. Electrons that spread over more than a quarter of the atoms are the band's, and give no value. Atoms' shares and charges, lengths and harmonic wavenumbers are r²SCAN's. A free energy adds the ideal gas and three modes for each atom that comes or goes, and no other change in the film's vibrations or edges. To see whether the glass itself had relaxed, each full shell's form was undone, with any missing O put back in the best of up to 25 holes. A form one hop away wasn't, and may include such a gain. It's the end of one of the lowest few hops, and others may end lower. In, Ga and Zn count as bonded to O within 2.65, 2.35 and 2.5 Å, and to H within 2.45, 2.2 and 2.25. A bond to O is broken or made if it passes that by 0.15 Å on both sides. Coordinates are in Å from the O, the vacant site, the H or the middle of two H.", "film's_making": "The film is modelled by 8 cubic, periodic and stoichiometric cells of 171 atoms, with no surface and no hydrogen of their own. A learned potential cooled each from a melt, at 10 K/ps from 1,900 to 700 K, at no pressure. r²SCAN relaxed the cells to zero pressure, though a cube keeps a shear stress of about 1 GPa, and aged them: it put a vacancy (neutral, and +2) or a proton at each O, or a hydride beside each metal atom, relaxed, undid that and relaxed again, and kept any form that was over 0.04 eV lower with no O–O or metal–metal bond. A wider search can still find lower ones. A sputtered or ALD film isn't made so, and its structure may differ.", "known_errors": "At 34 sites r²SCAN's search was repeated with twice the effort and another seed. Of their 60 forms, 49 kept their energy within 0.05 eV. Seven came out lower, by up to 0.4 eV (about 30% of r²SCAN's gap), and four higher, by up to 0.75. Forms in five compositions were relaxed again in cells eight times as large, in r²SCAN at the lower cutoff and with no new search. Some bare vacancies then gave their electrons to the band, and fell by 0.4 to 1.5 eV (30% of r²SCAN's gap or more), so the small cell can hold forms that a film wouldn't. They were all three neutral ones whose filled level lay within 0.3 eV of the conduction edge, three of 13 from there to 0.7, and seven of nine at +1 within 0.6, but none of 13 deeper forms. With electrons kept at the defect, 39 levels moved by 0.05 eV (root mean square; 4% of that gap), and 81 formation energies by 0.06, but 20 others, in which more than five atoms move over 0.5 Å, by 0.18 (15%). At the same structures, 16 r²SCAN levels differed in VASP by 0.04 eV, and 40 formation energies by 0.07 (root mean squares; 3 and 5% of the gap). From each method's conduction edge, 29 levels lay on average 0.57 eV higher in r²SCAN than in the RPA with G₀W₀'s edge, and 0.40 higher in HSE06 (19 and 14% of G₀W₀'s gap). DD-PBE0's and HISS's differed from the RPA's by 2 and 5% of it (root mean squares), though their gaps are 17% wider.", "lab_check": "We found no measured energy of H₂ in such a film, so that is unchecked. In crystalline ZnO, r²SCAN's harmonic H–H stretch was 1.4% under the one that measured lines imply.", "cell": {"atoms": "In18 Ga36 Zn18 O99", "side_Å": 13.03, "film's_density_g/cm³": 5.66}, "site": "cell 5, site 112, an O that was chosen beside its cell's widest void", "cell's_gap_eV": {"r²SCAN": 1.58, "HSE06": 2.73, "DD-PBE0": 3.8, "HISS": 3.62, "HSE06, relaxed": 2.77}, "charges": [{"charge": "0", "starting_structures": "33, of which 2 went to another place or bonding", "hydrogen_is": "H₂", "hydrogen": [{"nearest_O_Å": 2.211, "its_metals": "In at 2.39 Å (5 O)", "other_H_Å": 0.755, "Bader_charge_e": 0.05}, {"nearest_O_Å": 2.414, "other_H_Å": 0.755, "Bader_charge_e": -0.06}], "from_the_chosen_site_Å": 2.52, "film's_change": {"furthest_move": "In by 0.60 Å", "move_over_0.5_Å": "1 In", "bonds_broken": "1 In–O", "bonds_made": "1 In–O and 1 Ga–O"}, "atoms_within_3.5_Å_xyz": "H -0.21 -0.25 0.19; H 0.21 0.25 -0.19; In -0.65 1.42 1.85; O -1.11 -0.60 2.18; O 1.24 -0.55 -2.22; Ga 0.16 0.82 -2.71; O 1.48 1.25 2.29; O 0.75 -2.96 -0.06; In 2.19 -1.96 -1.05; O -1.56 0.23 -2.78; O 0.99 2.36 -2.07; O -2.34 2.25 0.78; O 0.22 3.26 0.86; Zn -2.78 -0.92 -1.71", "H's_wavenumbers_cm⁻¹": [4177, 678, 597, 466, 215, 116], "formation_energy_eV": {"r²SCAN": 0.05, "HSE06": 0.15, "DD-PBE0": 0.13, "HISS": 0.1, "HSE06, relaxed": 0.16}, "a_lower_form_one_hop_away": {"hop": "from H₂ to one H on metal and a hydroxyl", "barrier_in_r²SCAN_eV": 0.37, "formation_energy_eV": {"r²SCAN": -0.67, "HSE06": -0.67, "DD-PBE0": -0.71, "HISS": -0.79, "HSE06, relaxed": -0.67}}, "to_add_for_a_free_energy_eV": {"for its H, against 0.05 bar of H₂": {"100 °C": 0.56, "250 °C": 0.76, "400 °C": 0.95}}}], "note_on_the_runs": "A run of rough relaxations has up to four, with the time of all and the steps of the longest.", "run_times": ["rough r²SCAN relaxations of a search, in our DFT code, 11 runs (171 to 173 atoms): 49 to 656 s each on 8 vCPUs (AMD EPYC).", "relaxations with a learned potential, and not DFT (173 atoms): 7 s on one shared H100.", "r²SCAN relaxation and single point, in our DFT code, 3 runs (171 to 173 atoms): 235 to 309 s each on 8 vCPUs (AMD EPYC).", "single points in HSE06, DD-PBE0, HISS, with the search for lower states, in our DFT code, 2 runs (171 to 173 atoms): 51 s each on one H200.", "HSE06 relaxation and single point, in our DFT code, 2 runs (171 to 173 atoms): 23 to 34 s each on one H200.", "r²SCAN force constants by finite differences, in our DFT code (173 atoms): 581 s on 8 vCPUs (AMD EPYC).", "the molecule H₂ in each method, in our DFT code (2 atoms): 43 s on one H200.", "single points in r²SCAN, HSE06, DD-PBE0, HISS, with the search for lower states, in our DFT code (171 atoms): 123 s on one H200.", "single points in HSE06, with the search for lower states, in our DFT code (171 atoms): 34 s on one H200."]}